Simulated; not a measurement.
{"formula": "Sr2BN2Cl", "space_group": "Pnma", "property": "shifts of the vibrations at Γ with pressure", "method": {"name": "harmonic modes at Γ, from force constants by perturbation theory in r²SCAN, in cells with 2% less and more volume, with the shape and atoms relaxed", "program": "The DFT code, with our own scripts for the modes and their slopes", "known_error": "In our tests on 14 insulators without moments, half of 62 measured slopes, all under 10 cm⁻¹ per GPa, were met within 0.4, and nine in ten within 1.1."}, "notes": ["A Grüneisen parameter is −d ln ν/d ln V, and a slope is that times the frequency over the bulk modulus, both at zero pressure and 0 K.", "Under 50 cm⁻¹ neither a Grüneisen parameter nor a slope counts as a value, since a small error in the forces can change them much.", "In our tests, two codes' Grüneisen parameters differed by up to 0.15 for lines above 170 cm⁻¹, and mostly by up to 0.4 for those from 90 to 150, and none under 90 was compared. For a line near 90 cm⁻¹ that pressure softens fast, they were −5.9 and −4.4.", "Polar modes are taken at their transverse frequencies.", "The remaining notes are on the crystal's structure and ground state.", "The gap in r²SCAN is typically 20 to 30% too narrow, by our tests."], "values": {"highest_mode_slope_cm-1_per_GPa": 10.9, "highest_mode_gruneisen_parameter": 0.35, "least_gruneisen_parameter_of_modes_from_50_cm-1": -1.0, "modes": [{"frequency_cm-1": 34, "symmetry": "B3u", "allowed_in": "infrared", "gruneisen_parameter": null, "slope_cm-1_per_GPa": null, "kinetic_energy_and_motion": "Sr 70%, Cl 15%"}, {"frequency_cm-1": 51, "symmetry": "Ag", "allowed_in": "Raman", "gruneisen_parameter": -0.4, "slope_cm-1_per_GPa": -0.3, "kinetic_energy_and_motion": "Sr 77%"}, {"frequency_cm-1": 59, "symmetry": "B3g", "allowed_in": "Raman", "gruneisen_parameter": -0.2, "slope_cm-1_per_GPa": -0.2, "kinetic_energy_and_motion": "Sr 77%"}, {"frequency_cm-1": 61, "symmetry": "Au", "allowed_in": "neither Raman nor infrared", "gruneisen_parameter": 1.5, "slope_cm-1_per_GPa": 1.6, "kinetic_energy_and_motion": "Sr 86%"}, {"frequency_cm-1": 65, "symmetry": "B2g", "allowed_in": "Raman", "gruneisen_parameter": -1.0, "slope_cm-1_per_GPa": -1.1, "kinetic_energy_and_motion": "Sr 72%, Cl 16%"}, {"frequency_cm-1": 67, "symmetry": "B1u", "allowed_in": "infrared", "gruneisen_parameter": -0.2, "slope_cm-1_per_GPa": -0.3, "kinetic_energy_and_motion": "Sr 82%"}, {"frequency_cm-1": 75, "symmetry": "B1g", "allowed_in": "Raman", "gruneisen_parameter": 1.0, "slope_cm-1_per_GPa": 1.3, "kinetic_energy_and_motion": "Sr 88%"}, {"frequency_cm-1": 84, "symmetry": "Au", "allowed_in": "neither Raman nor infrared", "gruneisen_parameter": -0.3, "slope_cm-1_per_GPa": -0.4, "kinetic_energy_and_motion": "Sr 69%, Cl 21%"}, {"frequency_cm-1": 88, "symmetry": "Ag", "allowed_in": "Raman", "gruneisen_parameter": 1.8, "slope_cm-1_per_GPa": 2.7, "kinetic_energy_and_motion": "Sr 86%"}, {"frequency_cm-1": 102, "symmetry": "B2g", "allowed_in": "Raman", "gruneisen_parameter": 1.7, "slope_cm-1_per_GPa": 3.1, "kinetic_energy_and_motion": "Sr 87%"}, {"frequency_cm-1": 106, "symmetry": "B2u", "allowed_in": "infrared", "gruneisen_parameter": 0.4, "slope_cm-1_per_GPa": 0.8, "kinetic_energy_and_motion": "Sr 92%"}, {"frequency_cm-1": 106, "symmetry": "B1g", "allowed_in": "Raman", "gruneisen_parameter": -0.1, "slope_cm-1_per_GPa": -0.2, "kinetic_energy_and_motion": "Sr 69%, Cl 23%"}, {"frequency_cm-1": 119, "symmetry": "B3u", "allowed_in": "infrared", "gruneisen_parameter": 1.4, "slope_cm-1_per_GPa": 3.0, "kinetic_energy_and_motion": "Sr 71%, Cl 21%"}, {"frequency_cm-1": 119, "symmetry": "B3g", "allowed_in": "Raman", "gruneisen_parameter": 0.6, "slope_cm-1_per_GPa": 1.3, "kinetic_energy_and_motion": "Sr 85%"}, {"frequency_cm-1": 119, "symmetry": "B1u", "allowed_in": "infrared", "gruneisen_parameter": 1.6, "slope_cm-1_per_GPa": 3.2, "kinetic_energy_and_motion": "Sr 79%, Cl 18%"}, {"frequency_cm-1": 124, "symmetry": "B2g", "allowed_in": "Raman", "gruneisen_parameter": 0.7, "slope_cm-1_per_GPa": 1.5, "kinetic_energy_and_motion": "Sr 78%, Cl 17%"}, {"frequency_cm-1": 129, "symmetry": "Ag", "allowed_in": "Raman", "gruneisen_parameter": 1.9, "slope_cm-1_per_GPa": 4.2, "kinetic_energy_and_motion": "Sr 65%, Cl 25%"}, {"frequency_cm-1": 136, "symmetry": "B1u", "allowed_in": "infrared", "gruneisen_parameter": 1.2, "slope_cm-1_per_GPa": 3.0, "kinetic_energy_and_motion": "Sr 66%, Cl 32%"}, {"frequency_cm-1": 137, "symmetry": "B2u", "allowed_in": "infrared", "gruneisen_parameter": 3.4, "slope_cm-1_per_GPa": 8.2, "kinetic_energy_and_motion": "Cl 85%"}, {"frequency_cm-1": 139, "symmetry": "Au", "allowed_in": "neither Raman nor infrared", "gruneisen_parameter": 3.2, "slope_cm-1_per_GPa": 7.9, "kinetic_energy_and_motion": "Cl 77%, Sr 21%"}, {"frequency_cm-1": 146, "symmetry": "B2g", "allowed_in": "Raman", "gruneisen_parameter": 2.6, "slope_cm-1_per_GPa": 6.6, "kinetic_energy_and_motion": "Cl 78%, Sr 22%"}, {"frequency_cm-1": 150, "symmetry": "B3g", "allowed_in": "Raman", "gruneisen_parameter": 2.9, "slope_cm-1_per_GPa": 7.7, "kinetic_energy_and_motion": "Cl 83%, Sr 16%"}, {"frequency_cm-1": 151, "symmetry": "B1g", "allowed_in": "Raman", "gruneisen_parameter": 2.9, "slope_cm-1_per_GPa": 7.7, "kinetic_energy_and_motion": "Cl 77%, Sr 21%"}, {"frequency_cm-1": 151, "symmetry": "B3u", "allowed_in": "infrared", "gruneisen_parameter": 1.4, "slope_cm-1_per_GPa": 3.8, "kinetic_energy_and_motion": "Sr 66%, Cl 30%"}, {"frequency_cm-1": 152, "symmetry": "Ag", "allowed_in": "Raman", "gruneisen_parameter": 1.8, "slope_cm-1_per_GPa": 4.8, "kinetic_energy_and_motion": "Cl 66%, Sr 29%"}, {"frequency_cm-1": 156, "symmetry": "B1u", "allowed_in": "infrared", "gruneisen_parameter": 2.8, "slope_cm-1_per_GPa": 7.6, "kinetic_energy_and_motion": "Cl 82%, Sr 16%"}, {"frequency_cm-1": 158, "symmetry": "B3u", "allowed_in": "infrared", "gruneisen_parameter": 2.5, "slope_cm-1_per_GPa": 6.8, "kinetic_energy_and_motion": "Cl 85%"}, {"frequency_cm-1": 164, "symmetry": "Ag", "allowed_in": "Raman", "gruneisen_parameter": 1.0, "slope_cm-1_per_GPa": 2.9, "kinetic_energy_and_motion": "Sr 96%"}, {"frequency_cm-1": 165, "symmetry": "B3u", "allowed_in": "infrared", "gruneisen_parameter": 1.8, "slope_cm-1_per_GPa": 5.3, "kinetic_energy_and_motion": "Sr 69%, Cl 28%"}, {"frequency_cm-1": 174, "symmetry": "B2g", "allowed_in": "Raman", "gruneisen_parameter": 2.01, "slope_cm-1_per_GPa": 6.2, "kinetic_energy_and_motion": "Sr 90%"}, {"frequency_cm-1": 180, "symmetry": "Ag", "allowed_in": "Raman", "gruneisen_parameter": 2.26, "slope_cm-1_per_GPa": 7.2, "kinetic_energy_and_motion": "Cl 79%, Sr 16%"}, {"frequency_cm-1": 187, "symmetry": "B1u", "allowed_in": "infrared", "gruneisen_parameter": 1.9, "slope_cm-1_per_GPa": 6.2, "kinetic_energy_and_motion": "Sr 50%, Cl 36%"}, {"frequency_cm-1": 189, "symmetry": "B2g", "allowed_in": "Raman", "gruneisen_parameter": 2.09, "slope_cm-1_per_GPa": 7.0, "kinetic_energy_and_motion": "Cl 77%, Sr 21%"}, {"frequency_cm-1": 224, "symmetry": "B3u", "allowed_in": "infrared", "gruneisen_parameter": 2.24, "slope_cm-1_per_GPa": 8.8, "kinetic_energy_and_motion": "N 56%, Sr 28%, B 15%; shifts BN₂ groups"}, {"frequency_cm-1": 238, "symmetry": "B1u", "allowed_in": "infrared", "gruneisen_parameter": 1.05, "slope_cm-1_per_GPa": 4.4, "kinetic_energy_and_motion": "N 67%, B 19%; shifts BN₂ groups"}, {"frequency_cm-1": 239, "symmetry": "Ag", "allowed_in": "Raman", "gruneisen_parameter": 1.3, "slope_cm-1_per_GPa": 5.5, "kinetic_energy_and_motion": "N 61%, B 22%, Sr 17%; shifts BN₂ groups"}, {"frequency_cm-1": 250, "symmetry": "B2u", "allowed_in": "infrared", "gruneisen_parameter": 1.37, "slope_cm-1_per_GPa": 6.0, "kinetic_energy_and_motion": "N 59%, B 25%, Sr 15%; shifts BN₂ groups"}, {"frequency_cm-1": 253, "symmetry": "Ag", "allowed_in": "Raman", "gruneisen_parameter": 1.93, "slope_cm-1_per_GPa": 8.6, "kinetic_energy_and_motion": "N 72%, B 20%; shifts BN₂ groups"}, {"frequency_cm-1": 255, "symmetry": "Au", "allowed_in": "neither Raman nor infrared", "gruneisen_parameter": 1.42, "slope_cm-1_per_GPa": 6.3, "kinetic_energy_and_motion": "N 63%, B 24%; shifts BN₂ groups"}, {"frequency_cm-1": 255, "symmetry": "B3g", "allowed_in": "Raman", "gruneisen_parameter": 1.42, "slope_cm-1_per_GPa": 6.4, "kinetic_energy_and_motion": "N 61%, B 26%; shifts BN₂ groups"}, {"frequency_cm-1": 257, "symmetry": "B1g", "allowed_in": "Raman", "gruneisen_parameter": 1.45, "slope_cm-1_per_GPa": 6.6, "kinetic_energy_and_motion": "N 64%, B 26%; shifts BN₂ groups"}, {"frequency_cm-1": 262, "symmetry": "B2g", "allowed_in": "Raman", "gruneisen_parameter": 1.1, "slope_cm-1_per_GPa": 5.1, "kinetic_energy_and_motion": "N 74%, B 21%; shifts BN₂ groups"}, {"frequency_cm-1": 267, "symmetry": "B2g", "allowed_in": "Raman", "gruneisen_parameter": 1.09, "slope_cm-1_per_GPa": 5.1, "kinetic_energy_and_motion": "N 75%, Sr 15%; turns BN₂ groups"}, {"frequency_cm-1": 279, "symmetry": "B3u", "allowed_in": "infrared", "gruneisen_parameter": 1.15, "slope_cm-1_per_GPa": 5.7, "kinetic_energy_and_motion": "N 68%, B 21%; shifts BN₂ groups"}, {"frequency_cm-1": 283, "symmetry": "B1u", "allowed_in": "infrared", "gruneisen_parameter": 1.01, "slope_cm-1_per_GPa": 5.0, "kinetic_energy_and_motion": "N 75%, B 15%; shifts BN₂ groups"}, {"frequency_cm-1": 291, "symmetry": "B1u", "allowed_in": "infrared", "gruneisen_parameter": 1.74, "slope_cm-1_per_GPa": 8.9, "kinetic_energy_and_motion": "N 69%, Sr 15%"}, {"frequency_cm-1": 298, "symmetry": "Au", "allowed_in": "neither Raman nor infrared", "gruneisen_parameter": 1.2, "slope_cm-1_per_GPa": 6.3, "kinetic_energy_and_motion": "N 81%; turns BN₂ groups"}, {"frequency_cm-1": 299, "symmetry": "B1g", "allowed_in": "Raman", "gruneisen_parameter": 1.21, "slope_cm-1_per_GPa": 6.4, "kinetic_energy_and_motion": "N 83%; turns BN₂ groups"}, {"frequency_cm-1": 301, "symmetry": "Ag", "allowed_in": "Raman", "gruneisen_parameter": 1.08, "slope_cm-1_per_GPa": 5.7, "kinetic_energy_and_motion": "N 88%; turns BN₂ groups"}, {"frequency_cm-1": 302, "symmetry": "B3g", "allowed_in": "Raman", "gruneisen_parameter": 1.17, "slope_cm-1_per_GPa": 6.2, "kinetic_energy_and_motion": "N 87%; turns BN₂ groups"}, {"frequency_cm-1": 303, "symmetry": "B2u", "allowed_in": "infrared", "gruneisen_parameter": 1.19, "slope_cm-1_per_GPa": 6.3, "kinetic_energy_and_motion": "N 86%; turns BN₂ groups"}, {"frequency_cm-1": 310, "symmetry": "B3u", "allowed_in": "infrared", "gruneisen_parameter": 1.1, "slope_cm-1_per_GPa": 6.0, "kinetic_energy_and_motion": "N 86%; turns BN₂ groups"}, {"frequency_cm-1": 335, "symmetry": "B2g", "allowed_in": "Raman", "gruneisen_parameter": 1.08, "slope_cm-1_per_GPa": 6.3, "kinetic_energy_and_motion": "N 64%, B 24%; shifts BN₂ groups"}, {"frequency_cm-1": 585, "symmetry": "B1g", "allowed_in": "Raman", "gruneisen_parameter": -0.13, "slope_cm-1_per_GPa": -1.3, "kinetic_energy_and_motion": "B 66%, N 34%; bends BN₂ groups"}, {"frequency_cm-1": 586, "symmetry": "Au", "allowed_in": "neither Raman nor infrared", "gruneisen_parameter": -0.13, "slope_cm-1_per_GPa": -1.3, "kinetic_energy_and_motion": "B 66%, N 34%; bends BN₂ groups"}, {"frequency_cm-1": 586, "symmetry": "B3g", "allowed_in": "Raman", "gruneisen_parameter": -0.12, "slope_cm-1_per_GPa": -1.3, "kinetic_energy_and_motion": "B 65%, N 35%; bends BN₂ groups"}, {"frequency_cm-1": 586, "symmetry": "B2u", "allowed_in": "infrared", "gruneisen_parameter": -0.12, "slope_cm-1_per_GPa": -1.3, "kinetic_energy_and_motion": "B 65%, N 35%; bends BN₂ groups"}, {"frequency_cm-1": 622, "symmetry": "Ag", "allowed_in": "Raman", "gruneisen_parameter": 0.2, "slope_cm-1_per_GPa": 2.2, "kinetic_energy_and_motion": "B 76%, N 24%; bends BN₂ groups"}, {"frequency_cm-1": 623, "symmetry": "B3u", "allowed_in": "infrared", "gruneisen_parameter": 0.21, "slope_cm-1_per_GPa": 2.3, "kinetic_energy_and_motion": "B 75%, N 25%; bends BN₂ groups"}, {"frequency_cm-1": 625, "symmetry": "B1u", "allowed_in": "infrared", "gruneisen_parameter": 0.21, "slope_cm-1_per_GPa": 2.3, "kinetic_energy_and_motion": "B 74%, N 26%; bends BN₂ groups"}, {"frequency_cm-1": 627, "symmetry": "B2g", "allowed_in": "Raman", "gruneisen_parameter": 0.23, "slope_cm-1_per_GPa": 2.5, "kinetic_energy_and_motion": "B 71%, N 29%; bends BN₂ groups"}, {"frequency_cm-1": 1062, "symmetry": "Ag", "allowed_in": "Raman", "gruneisen_parameter": 0.34, "slope_cm-1_per_GPa": 6.4, "kinetic_energy_and_motion": "N 100%; stretches B–N symmetrically"}, {"frequency_cm-1": 1063, "symmetry": "B2g", "allowed_in": "Raman", "gruneisen_parameter": 0.35, "slope_cm-1_per_GPa": 6.5, "kinetic_energy_and_motion": "N 100%; stretches B–N symmetrically"}, {"frequency_cm-1": 1064, "symmetry": "B1u", "allowed_in": "infrared", "gruneisen_parameter": 0.35, "slope_cm-1_per_GPa": 6.5, "kinetic_energy_and_motion": "N 100%; stretches B–N symmetrically"}, {"frequency_cm-1": 1065, "symmetry": "B3u", "allowed_in": "infrared", "gruneisen_parameter": 0.35, "slope_cm-1_per_GPa": 6.5, "kinetic_energy_and_motion": "N 100%; stretches B–N symmetrically"}, {"frequency_cm-1": 1698, "symmetry": "B1u", "allowed_in": "infrared", "gruneisen_parameter": 0.37, "slope_cm-1_per_GPa": 11.0, "kinetic_energy_and_motion": "B 73%, N 27%; stretches B–N antisymmetrically"}, {"frequency_cm-1": 1708, "symmetry": "Ag", "allowed_in": "Raman", "gruneisen_parameter": 0.37, "slope_cm-1_per_GPa": 11.0, "kinetic_energy_and_motion": "B 73%, N 27%; stretches B–N antisymmetrically"}, {"frequency_cm-1": 1729, "symmetry": "B3u", "allowed_in": "infrared", "gruneisen_parameter": 0.35, "slope_cm-1_per_GPa": 10.8, "kinetic_energy_and_motion": "B 72%, N 28%; stretches B–N antisymmetrically"}, {"frequency_cm-1": 1762, "symmetry": "B2g", "allowed_in": "Raman", "gruneisen_parameter": 0.35, "slope_cm-1_per_GPa": 10.9, "kinetic_energy_and_motion": "B 71%, N 29%; stretches B–N antisymmetrically"}], "bulk_modulus_GPa": 57, "percent_change_of_axes_for_1_percent_of_volume": {"a": 0.34, "b": 0.4, "c": 0.26}}, "structure": {"cell": {"a": 12.43, "b": 4.177, "c": 9.222}, "sites": [["Sr", "4c", 0.0876, 0.25, 0.1171], ["Sr", "4c", 0.1703, 0.25, 0.5596], ["B", "4c", 0.3338, 0.25, 0.3285], ["N", "4c", 0.2856, 0.25, 0.199], ["N", "4c", 0.3773, 0.25, 0.4624], ["Cl", "4c", 0.4376, 0.25, 0.8549]], "relaxed_in": "r²SCAN", "starting_structure": "a measured one from the Crystallography Open Database"}, "ground_state": {"method": "r²SCAN", "program": "dft", "energy_above_hull_meV_per_atom": 0, "magnetic_order": "none"}, "notes_on_the_results": {"notes": ["A separate calculation of its harmonic spectrum, by frozen waves, found no imaginary mode at its own wavevectors."]}, "run_times": {"this_property": ["r²SCAN relaxation in a fixed cell, 6 runs (24 atoms, 84 k-points): from 16 s (2 steps) to 36 s (5 steps) on 16 vCPUs (AMD EPYC), summing to 2.3 min.", "r²SCAN DFPT Γ-point phonons with their ground state, 3 runs (24 atoms, 20 k-points): 51 s to 2.1 min each on 16 vCPUs (Intel Xeon), summing to 5.0 min.", "Together these used 2.0 vCPU-hours."]}}